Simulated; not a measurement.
{"material": "amorphous Al₂O₃", "defect": "Se in place of O", "method": "These results are calculated by density functional theory, in the hybrid HSE06 unless a key names another functional. The film is modelled by 6 periodic cells, with no surface, which were chosen from 8 for a low energy and a wide gap. First the learned potential PET-MAD-S 1.6 quenched them from the melt at about 60 K/ps, with springs to keep hot anions from pairing. r²SCAN then aged each by keeping whichever of over 100 local disturbances lowered it, and r²SCAN+rVV10 relaxed it to zero stress. Plain r²SCAN then relaxed its atoms once more. Each site is a random O atom of a cell. The film only relaxes about the defect, and isn't melted or annealed with it, so an impurity that was there during growth may be bonded otherwise. Our plane-wave PAW DFT code relaxed each charge at fixed volume and spin, first in r²SCAN (500 eV) from distorted starts and from the neighbouring charges' structures, and then in HSE06 (450 eV) from the best of those, at the k-point (¼, ¼, ¼), with Γ too for the band edges. Spin–orbit coupling and zero-point motion are left out. Charged cells have Kumagai and Oba's correction, and vertical levels that of Gake et al., both in our own code, with the film's dielectric constants from perturbation theory in r²SCAN, at Γ in one to three of its cells.", "known_error": "In our tests, mostly on vacancies, H and main-group guests in oxides and nitrides, a site's thermodynamic level in HSE06 moved by 0.05 eV in VASP at the same structures (root mean square), by 0.2 in a cell four times as large, and by 0.2 with 60% more starts, which moved a mean of six sites by 0.1. Most hardly moved, and a few by 1 eV or more. Those starts moved HSE06's vertical levels by 0.4 eV, and formation energies in both HSE06 and r²SCAN by 0.2, apart from two sites in Si₃N₄. Where we compared them, HSE06's gaps of such cells lay from about 1.5 eV under measured ones (SiO₂ and AlN) to about 1 over (Nb₂O₅), so whether a level near an edge is in a real film's gap isn't settled.", "check_against_measurements": "In HSE06, eleven vertical levels in amorphous oxides were 0.9 eV from measured absorption, photoemission and detrapping energies (root mean square), which misses our bar of 0.6, though an absorption also has the attraction that these leave out. The error in a change was 1.2 eV, against 2.1 for predicting none. HSE06's thermodynamic levels in two silicate glasses failed against redox potentials in melts: under 80% of pairs were in order, and changes were worse than predicting none. A melt compensates each charge and these cells don't, and the errors follow the defect's charge, by about 1 eV for each unit.", "definitions": "A level is the Fermi level at which two relaxed charges are equal in energy, whatever barrier lies between them. A vertical level keeps the atoms of its first charge, and has no attraction between electron and hole. Each method's edges are its own highest filled and lowest empty levels of the same cell with nothing added. They can be tail states, and they and the film's own traps can lie on the miscoordinated atoms that a fast quench leaves. U is the level at which a charge gains an electron less that at which it loses one. It is given only at sites where every carrier is on or beside the defect, so its mean needn't be the difference of the mean levels. A carrier counts as spread if under about half of it lies in a sphere of 15 atoms' volume. So small a cell can't hold a shallow, hydrogen-like state. A state with no unpaired electron is spin-restricted. Each method has its own state of each charge, which is the lowest that it found, except that one with a spread carrier has to be 0.7 eV lower to count, and one with a carrier trapped elsewhere 0.5 eV. Charges that weren't tried can be lower, as the film itself can trap further carriers. A bond is any contact within 0.45 Å of the covalent radii's sum that no third atom bridges at over 80°. Formation energies have the Fermi level at the method's own valence edge, and exchange atoms with trigonal Se and O₂ molecules. They leave out what the glass itself gained, where undoing the defect shows a gain. An atom's spin or share is that in its Voronoi cell.", "charges_tried": ["+2", "+1", "0", "−1"], "site": "6 of 6", "place_angstrom": [8.2, 3.13, 3.87], "bonds_of_the_O_that_was_there_in_r2scan": "Al at 1.81, Al at 1.82, Al at 1.88 Å", "the_host_cells_atoms_by_number_of_bonds_in_r2scan": {"Al": {"4": 23, "5": 18, "6": 3}, "O": {"2": 2, "3": 60, "4": 4}}, "structure_before_relaxing_made_from_the_r2scan_host": {"lattice_angstrom": [[10.379, -0.126, -0.168], [-0.122, 10.994, 0.298], [-0.164, 0.294, 10.325]], "positions_angstrom": {"Al1": [9.37, 5.5, 9.98], "Al2": [4.65, 4.14, 8.92], "Al3": [6.24, 9.67, 0.53], "Al4": [5.31, 1.0, 8.33], "Al5": [2.15, 4.43, 6.67], "Al6": [9.16, 10.41, 7.39], "Al7": [10.15, 7.38, 1.06], "Al8": [6.72, 7.25, 6.27], "Al9": [5.57, 5.66, 3.26], "Al10": [0.75, 8.6, 6.04], "Al11": [1.83, 10.7, 7.97], "Al12": [3.55, 9.36, 9.43], "Al13": [1.16, 7.33, 8.89], "Al14": [2.05, 1.73, 5.33], "Al15": [7.47, 1.43, 6.8], "Al16": [10.28, 11.08, 3.56], "Al17": [8.65, 8.2, 3.78], "Al18": [3.04, 5.98, 4.01], "Al19": [3.95, 3.55, 1.84], "Al20": [4.0, 6.62, 7.93], "Al21": [2.92, 0.42, 2.65], "Al22": [7.67, 2.97, 0.29], "Al23": [0.22, 1.63, 0.87], "Al24": [8.01, 4.48, 5.14], "Al25": [8.55, 0.62, 9.44], "Al26": [1.61, 8.7, 3.57], "Al27": [1.1, 4.72, 2.21], "Al28": [7.91, 8.29, 9.04], "Al29": [9.87, 2.8, 3.22], "Al30": [7.86, 5.78, 2.03], "Al31": [0.35, 6.05, 4.68], "Al32": [4.38, 8.55, 2.34], "Al33": [7.7, 0.39, 2.15], "Al34": [0.78, 10.07, 10.88], "Al35": [10.03, 5.36, 7.37], "Al36": [4.69, 3.72, 5.64], "Al37": [6.99, 10.04, 4.84], "Al38": [2.98, 2.4, 10.17], "Al39": [3.97, 9.02, 6.15], "Al40": [5.11, 0.81, 4.88], "Al41": [5.52, 6.89, 0.17], "Al42": [7.06, 4.31, 7.69], "Al43": [6.58, 2.65, 3.2], "Al44": [0.52, 2.28, 8.1], "O45": [4.55, 5.19, 4.71], "O46": [7.18, 8.22, 4.81], "O47": [6.41, 8.48, 9.95], "O48": [0.77, 9.97, 4.61], "O49": [6.97, 5.53, 6.29], "O50": [1.69, 1.3, 7.05], "O51": [0.57, 3.09, 1.83], "O52": [8.92, 2.34, 10.09], "O53": [8.6, 4.95, 8.4], "O54": [5.81, 9.51, 2.21], "O55": [10.44, 4.52, 3.46], "O56": [5.61, 1.06, 6.58], "O57": [7.76, 3.13, 6.46], "O58": [5.17, 9.98, 5.28], "O59": [2.89, 7.78, 8.69], "O60": [2.81, 4.63, 2.67], "O61": [3.76, 3.77, 0.11], "O62": [8.71, 7.18, 10.12], "O63": [7.9, 10.87, 6.22], "O64": [0.64, 3.85, 7.33], "O65": [8.39, 4.48, 0.94], "O66": [7.63, 10.67, 0.83], "O67": [3.2, 5.08, 7.87], "O68": [5.5, 3.97, 2.48], "O69": [1.29, 2.3, 9.73], "O70": [0.74, 8.18, -0.24], "O71": [4.92, 7.58, 6.72], "O72": [1.93, 5.6, 5.42], "O73": [5.42, 2.56, 4.56], "O74": [4.33, 7.06, 3.25], "O75": [9.32, 1.2, 2.35], "O76": [6.41, 3.8, 9.38], "O77": [3.05, 9.62, 2.83], "O78": [6.94, 1.99, 1.59], "O79": [3.31, 0.85, 4.36], "O80": [7.06, 1.18, 8.53], "O81": [4.19, 8.06, 0.6], "O82": [9.46, 1.14, 7.66], "O83": [2.98, 3.16, 5.77], "O84": [8.5, 10.0, 3.59], "O85": [2.47, 8.45, 5.41], "O86": [6.21, 6.28, 1.62], "O87": [0.34, 5.85, 1.19], "O88": [2.14, 10.47, 9.74], "O89": [10.05, 7.63, 4.68], "O90": [1.61, 6.89, 3.4], "O91": [10.93, 8.78, 1.91], "O92": [3.58, 1.74, 1.61], "O93": [5.32, 3.91, 7.24], "O94": [10.02, 11.2, 10.48], "O95": [4.12, 2.17, 8.88], "O96": [3.39, 10.0, 7.56], "O97": [0.5, 5.73, 9.14], "O98": [4.87, 10.58, 9.69], "O99": [1.16, 11.48, 2.37], "O100": [6.63, 0.63, 3.67], "O101": [5.1, 6.08, 9.18], "O102": [7.79, 7.94, 7.4], "O103": [0.53, 7.24, 7.24], "O104": [0.4, 9.88, 7.29], "O105": [7.31, 5.49, 3.72], "O106": [0.53, 1.77, 4.43], "O107": [8.49, 9.93, 8.92], "O108": [8.81, 7.24, 2.33], "O109": [9.52, 5.26, 5.68], "Se110": [8.2, 3.13, 3.87]}}, "gap_in_hse06_ev": 5.28, "gap_in_r2scan_ev": 4.16, "levels": [{"charges": "+2/+1", "above_valence_edge_in_hse06_ev": 1.78, "below_conduction_edge_in_hse06_ev": 3.5, "above_valence_edge_in_r2scan_ev": 0.88}, {"charges": "+1/0", "above_valence_edge_in_hse06_ev": 1.61, "below_conduction_edge_in_hse06_ev": 3.66, "above_valence_edge_in_r2scan_ev": 0.79}, {"charges": "0/−1", "above_valence_edge_in_hse06_ev": 5.55, "below_conduction_edge_in_hse06_ev": -0.28, "above_valence_edge_in_r2scan_ev": 4.64, "notes_on_hse06": ["Here it lies above the conduction edge, so charge −1 is at best metastable.", "Here a carrier lies mainly on the film's atoms beyond the defect's first neighbours at charge −1, in a trap that the film has anyway or that the defect made."]}, {"charges": "+2/0", "above_valence_edge_in_hse06_ev": 1.7, "below_conduction_edge_in_hse06_ev": 3.58, "above_valence_edge_in_r2scan_ev": 0.84}], "vertical_levels": [{"from_charge": "+2", "to_charge": "+1", "above_valence_edge_in_hse06_ev": 4.02, "below_conduction_edge_in_hse06_ev": 1.25}, {"from_charge": "+1", "to_charge": "+2", "above_valence_edge_in_hse06_ev": -0.37, "below_conduction_edge_in_hse06_ev": 5.65, "notes_on_hse06": ["Here it lies within the valence band."]}, {"from_charge": "+1", "to_charge": "0", "above_valence_edge_in_hse06_ev": 3.46, "below_conduction_edge_in_hse06_ev": 1.82}, {"from_charge": "0", "to_charge": "+1", "above_valence_edge_in_hse06_ev": 0.14, "below_conduction_edge_in_hse06_ev": 5.14}], "u_by_charge_in_hse06_ev": {"+1": -0.17}, "states_in_hse06": [{"charge": "+2", "unpaired_electrons": 0, "carriers": "on or beside the defect", "lowest_of_the_charges_tried_at_fermi_levels": "below 1.70 eV", "formation_energy_in_r2scan_ev": 4.05, "correction_included_in_hse06_ev": 1.23, "bonds_of_the_added_Se": "O at 1.82, Al at 2.33, Al at 2.50, Al at 2.69 Å", "new_bonds_between_anions": ["O57–Se110 at 1.82 Å"], "unpaired_electrons_tried_in_either_method": [0, 2], "starts": {"HSE06": 2, "r²SCAN": 15}, "largest_force_ev_per_angstrom": 0.045, "relaxed_positions_of_atoms_that_moved_over_0.15_angstrom": {"Al6": [8.98, 10.04, 7.44], "Al8": [6.71, 7.49, 6.38], "Al14": [2.15, 1.65, 5.43], "Al15": [7.5, 1.19, 6.98], "Al24": [8.02, 5.3, 5.03], "Al29": [10.34, 2.75, 3.18], "Al30": [7.84, 5.99, 1.72], "Al43": [6.25, 2.5, 3.2], "O49": [7.03, 5.75, 6.38], "O51": [0.79, 3.15, 1.77], "O57": [7.75, 2.9, 6.51], "O62": [8.54, 7.07, 10.21], "O70": [0.56, 8.18, -0.32], "O73": [5.19, 2.45, 4.58], "O75": [9.37, 1.37, 2.5], "O82": [9.37, 1.02, 7.7], "O86": [6.12, 6.22, 1.49], "O102": [7.91, 8.21, 7.42], "O105": [7.35, 5.71, 3.51], "O106": [0.71, 1.73, 4.46], "O107": [8.47, 9.91, 9.1], "O108": [8.77, 7.43, 2.23], "O109": [9.6, 5.4, 5.68], "Se110": [8.16, 2.99, 4.73]}}, {"charge": "+1", "unpaired_electrons": 1, "carriers": "on or beside the defect", "formation_energy_in_r2scan_ev": 4.93, "correction_included_in_hse06_ev": 0.4, "bonds_of_the_added_Se": "O at 2.28, Al at 2.32, Al at 2.41, Al at 2.45 Å", "atoms_with_most_spin": [{"atom": "Se110", "spin": 0.42}, {"atom": "O57", "spin": 0.38, "from_the_added_atom_angstrom": 2.3, "bonds": "Al at 1.75, Al at 1.80, Se at 2.28 Å"}], "unpaired_electrons_tried_in_either_method": [1], "starts": {"HSE06": 2, "r²SCAN": 13}, "largest_force_ev_per_angstrom": 0.021, "relaxed_positions_of_atoms_that_moved_over_0.15_angstrom": {"Al8": [6.69, 7.39, 6.33], "Al15": [7.47, 1.31, 6.92], "Al24": [8.02, 5.07, 5.06], "Al29": [10.24, 2.77, 3.16], "Al30": [7.85, 5.95, 1.8], "Al43": [6.29, 2.5, 3.14], "O51": [0.74, 3.14, 1.76], "O57": [7.83, 3.02, 6.78], "O62": [8.59, 7.14, 10.22], "O73": [5.21, 2.47, 4.52], "O105": [7.34, 5.63, 3.55], "O106": [0.73, 1.73, 4.36], "O109": [9.58, 5.41, 5.67], "Se110": [8.22, 2.82, 4.55]}}, {"charge": "0", "unpaired_electrons": 0, "lowest_of_the_charges_tried_at_fermi_levels": "above 1.70 eV", "formation_energy_in_r2scan_ev": 5.72, "bonds_of_the_added_Se": "Al at 2.29, Al at 2.34, Al at 2.35, Al at 2.83 Å", "unpaired_electrons_tried_in_either_method": [0], "starts": {"HSE06": 1, "r²SCAN": 9}, "largest_force_ev_per_angstrom": 0.052, "relaxed_positions_of_atoms_that_moved_over_0.15_angstrom": {"Al16": [10.39, 10.97, 3.39], "Al23": [0.23, 1.66, 0.72], "Al24": [7.96, 4.66, 5.35], "Al29": [10.25, 2.72, 3.06], "Al34": [0.83, 10.19, 11.03], "Al42": [6.98, 4.47, 7.82], "Al43": [6.34, 2.5, 3.09], "O49": [6.93, 5.68, 6.39], "O51": [0.76, 3.12, 1.67], "O53": [8.57, 5.13, 8.45], "O57": [7.71, 3.3, 6.74], "O70": [0.83, 8.24, -0.12], "O73": [5.27, 2.49, 4.5], "O75": [9.52, 1.14, 2.13], "O91": [10.83, 8.83, 2.01], "O99": [1.3, 11.32, 2.14], "O100": [6.48, 0.51, 3.53], "O102": [7.82, 8.1, 7.37], "O106": [0.82, 1.66, 4.18], "Se110": [8.34, 2.59, 4.31]}}, {"charge": "−1", "unpaired_electrons": 1, "carriers": "some trapped elsewhere in the film", "formation_energy_in_r2scan_ev": 10.36, "correction_included_in_hse06_ev": 0.04, "bonds_of_the_added_Se": "Al at 2.28, Al at 2.35, Al at 2.37, Al at 2.83 Å", "atoms_with_most_spin": [{"atom": "Al21", "spin": 0.43, "from_the_added_atom_angstrom": 5.9, "bonds": "O at 1.83, O at 1.86, O at 1.89, O at 1.93 Å"}], "unpaired_electrons_tried_in_either_method": [1], "starts": {"HSE06": 3, "r²SCAN": 10}, "largest_force_ev_per_angstrom": 0.014, "relaxed_positions_of_atoms_that_moved_over_0.15_angstrom": {"Al14": [2.2, 1.62, 5.29], "Al16": [10.61, 11.02, 3.35], "Al21": [3.27, 0.27, 2.45], "Al23": [0.25, 1.67, 0.7], "Al24": [7.97, 4.64, 5.35], "Al29": [10.25, 2.71, 3.06], "Al33": [7.86, 0.38, 2.15], "Al34": [0.88, 10.2, 11.06], "Al42": [7.01, 4.45, 7.82], "Al43": [6.32, 2.43, 3.08], "O49": [6.95, 5.66, 6.39], "O51": [0.72, 3.14, 1.66], "O53": [8.59, 5.11, 8.45], "O54": [5.89, 9.23, 2.22], "O57": [7.73, 3.28, 6.74], "O70": [0.85, 8.24, -0.09], "O73": [5.29, 2.47, 4.51], "O75": [9.59, 1.08, 2.14], "O77": [3.02, 9.38, 2.9], "O79": [3.37, 0.67, 4.34], "O91": [10.79, 8.84, 2.04], "O92": [3.5, 1.9, 1.58], "O99": [1.43, 11.28, 2.12], "O100": [6.49, 0.51, 3.53], "O106": [0.87, 1.69, 4.17], "Se110": [8.34, 2.57, 4.3]}}]}